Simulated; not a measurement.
{"formula": "Ba2SiO4", "space_group": "Pnma", "property": "the formation energy and the cohesive energy", "method": {"name": "the RPA on formation and cohesion, starting from the crystal as relaxed in r²SCAN", "program": "VASP 6.6.1", "as_run": ["VASP calculated the energy by the RPA, with exact exchange, on r²SCAN's orbitals, for the structure that r²SCAN relaxed, and moved no atom."], "by_quantity": ["formation energy, cohesive energy: RPA"], "in_general": "Exact exchange plus correlation in the random-phase approximation (RPA), on r²SCAN's orbitals, for the relaxed crystal, its elements and most free atoms, without vibrations. It takes metals and magnets. In our tests it missed 41 measured formation enthalpies by 0.05 eV per atom on average, and r²SCAN by 0.07. Twelve light insulators' cohesive energies were 0.1 to 0.4 eV per atom below the measurements in Goldzak et al. (2022). VASP gives the exchange and correlation energies. In a second check, our DFT code repeats them for the crystal and most elements, but no free atom. Our own scripts combine and extrapolate runs with several cutoffs, k-meshes, boxes and frozen cores.", "caveats": ["In our tests the RPA bound most nonmagnetic oxides and fluorides too weakly, usually by under 0.1 eV per atom, and at worst by about 0.2.", "The error is judged from the changes with the k-mesh and from tests against a second program. The cohesive energy's error also has an allowance for the free atoms, which is largest, and partly a guess, for an open d shell. Both errors leave out the RPA's own error.", "The RPA's orbitals, r²SCAN's and not PBEsol's, were chosen here partly because they matched measured energies and volumes slightly better, in tests that may have included this crystal."]}, "notes": ["VASP calculated the energy by the RPA, with exact exchange, on r²SCAN's orbitals, for the structure that r²SCAN relaxed, and moved no atom.", "The error is judged from the changes with the k-mesh and from tests against a second program. The cohesive energy's error also has an allowance for the free atoms, which is largest, and partly a guess, for an open d shell. Both errors leave out the RPA's own error. Between two forms of one formula the elements cancel, which usually leaves an error of 0.01 to 0.025 eV per atom. The calculations went as far as 8 k-points for Ba₂SiO₄."], "structure": {"cell": {"a": 7.521, "b": 5.802, "c": 10.257}, "sites": [["Ba", "4c", 0.0086, 0.25, 0.1943], ["Ba", "4c", 0.3389, 0.25, 0.9155], ["Si", "4c", 0.272, 0.25, 0.5794], ["O", "4c", 0.194, 0.25, 0.4291], ["O", "4c", 0.4886, 0.25, 0.584], ["O", "8d", 0.1929, 0.0189, 0.6499]], "relaxed_in": "r²SCAN", "starting_structure": "a calculated one from the Materials Project"}, "values": {"formation_energy_by_the_RPA_in_eV_per_atom": -3.3, "cohesive_energy_by_the_RPA_in_eV_per_atom": 5.86}, "notes_on_the_results": {"notes": ["Formation energy by the RPA: −3.30 ± 0.03 eV per atom, from bcc Ba (space group Im-3m), Si (space group Fd-3m) and O₂ molecules, whose energies were found beforehand. Solid Ba and Si are as r²SCAN+rVV10 relaxed them.", "r²SCAN itself gives a formation energy of −3.264 eV per atom. In our tests the RPA bound most nonmagnetic oxides and fluorides too weakly, usually by under 0.1 eV per atom, and at worst by about 0.2.", "Cohesive energy by the RPA: 5.86 ± 0.05 eV per atom, from free atoms, without zero-point motion. For comparison, it gives 1.80 for bcc Ba, 4.46 for Si and 2.46 for O₂ molecules, in eV per atom.", "r²SCAN itself gives a cohesive energy of 6.14 eV per atom. On the same structure as the RPA, exact exchange alone gives 4.0 eV per atom."], "on_the_method": {"uncertainty_of_the_calculation": {"formation energy": "0.03 eV per atom", "cohesive energy": "0.05 eV per atom"}}}, "run_times": {"this_calculation": ["Choice of k-meshes: 2 s on 4 vCPUs (Intel Xeon).", "VASP, r²SCAN ground state, 4 runs (28 atoms): from 50 s (2 k-points) to 15 min (6×6×6 k-mesh) on 16 vCPUs, summing to 20 min.", "VASP, RPA@r²SCAN total energy with its ground state (28 atoms, 2 k-points, 540 eV cutoff, all bands, 360 eV response cutoff): 5.4 h on 32 vCPUs (Intel Xeon).", "VASP, EXX@r²SCAN energy with its ground state, 2 runs (28 atoms, 2 k-points): 1.7 min each on 16 vCPUs (AMD EPYC).", "VASP, RPA@r²SCAN total energy at reduced cutoffs with its ground state (28 atoms, 2 k-points, 400 eV cutoff, bands to 220 eV, 150 eV response cutoff): 9.4 min on 16 vCPUs (AMD EPYC).", "VASP, RPA@r²SCAN total energy at reduced cutoffs with its ground state, 2 runs (28 atoms, 400 eV cutoff, bands to 220 eV, 150 eV response cutoff): 27 min (4 k-points) and 78 min (8 k-points) on 32 vCPUs.", "Together these used 238 vCPU-hours."]}}